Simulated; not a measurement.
{"formula": "Y2MoRu3", "space_group": "R-3m", "property": "plasma frequency and Fermi velocity", "method": {"name": "r²SCAN", "program": "The DFT code and BoltzTraP2 26.3.1", "known_error": "In our tests on 28 metals, its plasma frequencies missed the measured ones by 13% in the median and were mostly too high, most of all in the magnets Fe and FeSn, at 1.7 and 2.6 times the measured."}, "notes": ["BoltzTraP2 interpolated the bands from 518 irreducible k-points. The sums over the Fermi surface are at 300 K, without spin–orbit coupling. The plasma frequency is Drude's, unscreened. All electrons are taken to have one mean free path λ, which isn't calculated. Correlations that make electrons heavier are left out.", "These are the figures of the magnetic order that is given, and can change much with that order."], "caution": "The crystal's structure or ground state is in some doubt; see the notes after the results.", "structure": {"cell": {"a": 5.607, "c": 12.022}, "sites": [["Y", "6c", 0, 0, 0.3718], ["Mo", "3a", 0, 0, 0], ["Ru", "9d", 0.5, 0, 0.5]], "relaxed_in": "r²SCAN", "starting_structure": "a calculated one from the Alexandria database"}, "values": {"plasma_frequency_eV": 4.68, "rms_fermi_velocity_1e5_m_per_s": 4.83, "resistivity_times_mean_free_path_1e-16_ohm_m2": 11.8, "lowest_plasma_frequency_eV": 4.32, "highest_plasma_frequency_eV": 5.32, "resistivity_times_mean_free_path_along_best_axis_1e-16_ohm_m2": 9.75, "resistivity_times_mean_free_path_along_worst_axis_1e-16_ohm_m2": 13.1, "spin_polarisation_of_current_percent": 14}, "ground_state": {"method": "r²SCAN", "program": "dft", "energy_above_hull_meV_per_atom": 0, "magnetic_order": "ferromagnetic", "kind_of_order_is_decided_in_this_method": false}, "notes_on_the_results": {"notes": ["The plasma frequency is 4.32 eV in the ab plane and 5.32 along c, with a root mean square of 4.68.", "The resistivity times λ is 13.1 × 10⁻¹⁶ Ω m² in the ab plane and 9.75 along c, with a harmonic mean of 11.8.", "The mean plasma frequency is 3.53 eV for the majority spin and 3.07 eV for the minority spin, which add in squares. In these sums the two spins have 0.31 and 0.34 states per eV and atom, with root-mean-square velocities of 5.29 and 4.37 × 10⁵ m/s. With one relaxation time, the current's spin polarisation is 14%, in favour of the majority spin.", "The remaining notes are on the crystal's structure and ground state.", "The magnetic order is undecided, since the lowest states are too close to rank with confidence. DFT often gives a metal weak moments that the real one lacks, so this one's may not be real.", "The ground state leaves out spin–orbit coupling, which is strong on Ru, and can change or remove the moments, and with them the order and any gap."]}, "run_times": {"this_property": ["r²SCAN single point with band energies, 5 runs (6 atoms, 10×10×10 k-mesh, spin-polarised): from 7 s (bands at 77 k-points) to 19 s (bands at 320 k-points) on 16 vCPUs (AMD EPYC), summing to 70 s.", "BoltzTraP2, band interpolation and Boltzmann transport, 3 runs (6 atoms, 18 bands): from 10 s (518 irreducible k-points) to 17 s (231 irreducible k-points) on 4 vCPUs (AMD EPYC), summing to 42 s.", "Together these used 21 vCPU-minutes."]}}